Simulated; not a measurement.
{"formula": "Y2SnN", "space_group": "R-3m", "property": "plasma frequency and Fermi velocity", "method": {"name": "r²SCAN", "program": "The DFT code and BoltzTraP2 26.3.1", "known_error": "In our tests on 28 metals, its plasma frequencies missed the measured ones by 13% in the median and were mostly too high, most of all in the magnets Fe and FeSn, at 1.7 and 2.6 times the measured."}, "notes": ["BoltzTraP2 interpolated the bands from 256 irreducible k-points. The sums over the Fermi surface are at 300 K, without spin–orbit coupling. The plasma frequency is Drude's, unscreened. All electrons are taken to have one mean free path λ, which isn't calculated. Correlations that make electrons heavier are left out."], "structure": {"cell": {"a": 3.548, "c": 22.874}, "sites": [["Y", "6c", 0, 0, 0.2241], ["Sn", "3a", 0, 0, 0], ["N", "3b", 0, 0, 0.5]], "relaxed_in": "r²SCAN", "starting_structure": "a calculated one from the Alexandria database"}, "values": {"plasma_frequency_eV": 3.72, "rms_fermi_velocity_1e5_m_per_s": 6.42, "resistivity_times_mean_free_path_1e-16_ohm_m2": 24.0, "lowest_plasma_frequency_eV": 1.94, "highest_plasma_frequency_eV": 4.34, "resistivity_times_mean_free_path_along_best_axis_1e-16_ohm_m2": 18.1, "resistivity_times_mean_free_path_along_worst_axis_1e-16_ohm_m2": 69.6}, "ground_state": {"method": "r²SCAN", "program": "dft", "energy_above_hull_meV_per_atom": 111, "magnetic_order": "none"}, "notes_on_the_results": {"notes": ["The plasma frequency is 4.34 eV in the ab plane and 1.94 along c, with a root mean square of 3.72. On their own k-mesh, these sums have 0.27 states per eV and atom at the Fermi level.", "The resistivity times λ is 18.1 × 10⁻¹⁶ Ω m² in the ab plane and 69.6 along c, with a harmonic mean of 24.0."]}, "run_times": {"this_property": ["r²SCAN single point with band energies, 3 runs (4 atoms, 578 k-points): from 5 s (bands at 104 k-points) to 16 s (bands at 320 k-points) on 4 vCPUs, summing to 27 s.", "BoltzTraP2, band interpolation and Boltzmann transport, 2 runs (4 atoms, 3 bands): 6 s (256 irreducible k-points) and 7 s (104 irreducible k-points) on 4 vCPUs (AMD EPYC).", "Together these used 2.7 vCPU-minutes."]}}